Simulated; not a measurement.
{"material": "amorphous SiO₂/largely crystalline HfO₂ with an oxide layer of 75% Hg and 25% Ta", "family": "dipole layers between amorphous silica and largely crystalline hafnia", "design": {"dopant": "Hg", "codopant": "Ta", "share": 25}, "added_cations_1e14_per_cm2": {"Hg": 5.44, "Ta": 1.81}, "method": "Learned potentials made this structure. NEP89 quenched the two films, and PET-MAD relaxed them, and then, with every mass set to 25 u, melted the middle of the stack at 5000 K, held it at 3200 K for 4.5 ps, cooled it to 1400 K in 9 ps and then to 100 K, and relaxed it. r²SCAN at 500 eV (PAW, Γ point, dipole correction) then relaxed it for up to 12 steps, towards 0.12 eV/Å. Atoms tagged 0 stayed where the potentials put them, and those tagged 2 moved as one body. The undoped stacks' and crystalline oxides' values were calculated beforehand in the DFT code, with the same PAW files. A threshold shift is the vacuum step of a blank, which is the same stack with a layer of HfO₂, less this stack's.", "check_against_measurements": "This method missed its check: for six elements, differences between mean shifts were 0.32 V off, where 0.25 was allowed and predicting no change gives 0.44. That supports a large change's direction, and not its size. The other quantities are unchecked. No measured shift was compared for Hg.", "limits": "There is no silicon channel, gate metal or fixed charge, and the layer was put at the interface by hand. The potentials have no explicit long-range electrostatics. PET-MAD's energies favour large dipoles more than r²SCAN's do, so it probably exaggerates differences between layers. The slab's free faces can set its gap. The melt's height is fixed by an assumed volume for each oxide, which the added thickness mostly repeats.", "note": "This is one small glass. Its step scatters from glass to glass by 0.6 to 1.2 V, depending on the layer, so only the mean of many is a prediction. A state's shares are as the DFT code divides it among the atoms, and another division would give other shares.", "zero_of_the_shifts": "The blank only adds HfO₂ to HfO₂, which should shift nothing, yet its vacuum step lies 0.26 ± 0.05 V from that of the stack with no layer, for an unknown cause. So the zero of these shifts is unsure by about that much, and those from the blank were mostly more negative than the measured ones.", "r2SCAN": {"vacuum_step_hafnia_less_silica_eV": -1.129, "slab_gap_eV": 1.78, "highest_filled_state_shares": {"Si": 0.0, "O": 0.88, "Hf": 0.02, "Hg": 0.09, "Ta": 0.01}, "lowest_empty_state_shares": {"Si": 0.01, "O": 0.47, "Hf": 0.02, "Hg": 0.5, "Ta": 0.01}, "threshold_shift_V": -0.398, "largest_force_left_eV_per_angstrom": 1.48, "dopants": {"Hg": {"effective_coordination_number": 2.39, "oxygen_bond_angstrom": 2.082, "share_of_its_oxygens_on_Si": 0.27, "share_of_its_oxygens_on_Hf": 0.36}, "Ta": {"effective_coordination_number": 5.36, "oxygen_bond_angstrom": 1.967, "share_of_its_oxygens_on_Si": 0.17, "share_of_its_oxygens_on_Hf": 0.58}}, "Si_O_Si_bridges": 46, "oxygens_on_one_Si": 4, "O_O_bonds": 0}, "structure_from_the_learned_potentials": {"cell_angstrom": [10.5, 10.5, 29.0], "elements": "Si O O O O O O O O O Si O Si O O Si Si Si O O O O Si O O O O O Si O O Si O O O Si Si O O O O O O O O Si O Si O O Si Si Si O Si Si Si Si O O Si O O Si O O O Si O O Si O O O Hf Hf Hf O O Hf Hf O O O O Hf O O O Hf O O Hf O O O Hf O O Hf Hf Hf O Hf O O O O Hf O Hf O O O Hf Hf O O O O Hf O Hf O Hf O O O O Hf O O O O O O O Hf O O O O Hf Hf Hg O O O O Hg Ta Ta Hg Hg O Hg Hg O O O O O O", "tags": "1011111110001011000010010010010011111100010010001011111110001100110001112112111111112222111212121212212112212222211121222121221212221121112112221111111111111111111", "positions_angstrom": [[6.105, 4.515, 11.823], [1.604, 3.578, 8.483], [9.009, 1.628, 9.481], [0.437, 3.048, 10.69], [7.651, 5.062, 11.67], [8.072, 9.64, 9.645], [7.59, 10.206, 12.126], [5.364, 5.137, 10.541], [5.545, 9.406, 10.474], [5.848, 6.997, 8.846], [1.526, 3.075, 6.95], [8.261, 9.441, 5.218], [9.088, 10.466, 12.725], [1.726, 1.472, 6.884], [3.761, 4.585, 18.108], [0.204, 8.062, 11.559], [8.939, 3.014, 5.865], [4.393, 4.19, 6.892], [9.164, 0.213, 7.342], [5.529, 4.785, 5.833], [4.45, 1.193, 10.125], [5.599, 0.946, 6.047], [9.341, 0.075, 5.724], [10.048, 9.149, 12.567], [7.541, 5.536, 7.403], [2.897, 3.779, 6.286], [1.554, 3.463, 18.039], [0.413, 10.182, 5.462], [8.28, 0.438, 8.662], [1.714, 7.637, 11.894], [4.138, 5.215, 8.124], [7.196, 8.347, 5.851], [1.635, 5.308, 10.614], [7.285, 7.736, 11.449], [0.909, 0.663, 9.712], [10.306, 1.601, 10.449], [1.412, 9.667, 9.332], [5.646, 4.938, 13.322], [1.435, 9.415, 7.702], [3.192, 10.084, 5.814], [8.231, 4.339, 5.161], [9.845, 1.112, 11.898], [5.116, 2.912, 7.588], [6.744, 0.899, 8.377], [8.423, 6.543, 9.516], [7.1, 5.345, 5.843], [7.702, 2.66, 6.888], [7.386, 6.855, 8.347], [2.903, 9.547, 9.954], [7.171, 6.848, 5.163], [1.745, 3.78, 10.1], [4.699, 6.035, 9.404], [4.255, 2.216, 11.355], [9.8, 2.131, 16.386], [4.372, 10.167, 9.655], [8.257, 6.474, 11.123], [7.088, 9.26, 10.911], [1.708, 10.411, 6.446], [7.702, 8.119, 7.38], [9.097, 1.572, 5.073], [4.432, 5.903, 13.891], [3.361, 5.825, 12.65], [4.488, 10.1, 8.043], [6.295, 1.896, 7.185], [0.354, 8.65, 10.034], [3.132, 3.244, 10.748], [5.653, 8.899, 5.868], [4.717, 10.113, 6.434], [10.487, 3.394, 6.376], [5.709, 2.946, 11.667], [2.585, 6.392, 11.365], [3.568, 6.887, 10.159], [4.691, 5.969, 23.927], [9.922, 9.704, 16.457], [5.064, 6.036, 18.733], [6.13, 9.472, 22.4], [10.307, 2.409, 18.298], [4.06, 2.764, 16.451], [9.097, 7.671, 18.158], [7.656, 0.781, 19.814], [2.5, 7.761, 19.78], [1.129, 9.491, 20.288], [3.726, 2.495, 19.788], [1.107, 5.85, 20.079], [2.25, 5.971, 23.876], [0.88, 2.471, 22.395], [9.942, 9.471, 23.927], [5.015, 0.722, 22.109], [8.857, 9.462, 20.02], [5.018, 2.414, 18.226], [1.11, 5.638, 16.884], [10.264, 7.721, 22.112], [5.044, 9.488, 18.657], [5.016, 7.72, 22.113], [6.211, 0.763, 18.407], [10.266, 4.222, 22.111], [10.267, 9.462, 18.541], [2.25, 2.471, 23.868], [6.362, 5.975, 20.294], [8.796, 4.219, 23.504], [6.133, 2.471, 22.405], [7.799, 4.195, 19.75], [9.942, 5.97, 23.926], [7.773, 7.701, 19.78], [3.645, 9.476, 20.108], [5.016, 4.22, 22.112], [2.291, 0.718, 21.913], [9.322, 4.311, 18.202], [0.881, 5.972, 22.401], [2.25, 9.474, 23.873], [3.544, 4.218, 23.501], [7.501, 2.474, 23.883], [7.544, 4.216, 21.92], [1.096, 7.883, 18.348], [2.503, 4.15, 19.76], [10.354, 6.1, 18.46], [7.543, 0.726, 21.92], [1.175, 2.488, 20.295], [7.542, 7.72, 21.919], [4.691, 9.47, 23.924], [3.544, 0.719, 23.498], [8.918, 2.449, 19.87], [6.13, 5.97, 22.402], [6.338, 9.459, 20.262], [3.545, 7.719, 23.502], [7.5, 9.474, 23.873], [3.901, 7.741, 18.245], [2.294, 4.222, 21.914], [0.976, 0.658, 18.361], [8.795, 7.72, 23.503], [9.944, 2.469, 23.924], [10.264, 0.72, 22.109], [6.362, 7.686, 18.302], [3.787, 5.353, 15.267], [4.691, 2.468, 23.927], [3.64, 5.998, 20.158], [7.064, 9.844, 16.215], [2.45, 0.733, 19.736], [7.501, 5.972, 23.875], [6.424, 2.506, 20.273], [8.86, 5.979, 20.029], [2.293, 7.72, 21.918], [0.88, 9.471, 22.399], [8.796, 0.72, 23.503], [3.525, 8.692, 14.625], [6.323, 4.255, 18.292], [8.941, 0.42, 14.239], [8.067, 5.965, 15.4], [9.74, 6.752, 11.694], [1.223, 9.437, 15.442], [8.524, 0.704, 16.1], [2.45, 4.37, 16.376], [10.009, 6.502, 14.933], [7.603, 4.02, 15.869], [8.852, 0.632, 18.141], [3.942, 2.042, 14.575], [7.341, 7.89, 15.853], [1.202, 7.341, 14.487], [1.703, 3.407, 15.109], [7.114, 2.083, 16.109], [3.763, 1.433, 12.672], [5.068, 7.38, 14.118], [3.79, 0.547, 18.148]]}, "structure_after_r2SCAN": {"cell_angstrom": [10.5, 10.5, 29.0], "elements": "Si O O O O O O O O O Si O Si O O Si Si Si O O O O Si O O O O O Si O O Si O O O Si Si O O O O O O O O Si O Si O O Si Si Si O Si Si Si Si O O Si O O Si O O O Si O O Si O O O Hf Hf Hf O O Hf Hf O O O O Hf O O O Hf O O Hf O O O Hf O O Hf Hf Hf O Hf O O O O Hf O Hf O O O Hf Hf O O O O Hf O Hf O Hf O O O O Hf O O O O O O O Hf O O O O Hf Hf Hg O O O O Hg Ta Ta Hg Hg O Hg Hg O O O O O O", "tags": "1011111110001011000010010010010011111100010010001011111110001100110001112112111111112222111212121212212112212222211121222121221212221121112112221111111111111111111", "positions_angstrom": [[6.098, 4.495, 11.788], [1.604, 3.578, 8.483], [9.0, 1.632, 9.486], [0.445, 3.037, 10.71], [7.636, 5.06, 11.677], [8.058, 9.628, 9.635], [7.547, 10.206, 12.097], [5.348, 5.166, 10.547], [5.506, 9.401, 10.47], [5.848, 6.997, 8.846], [1.526, 3.075, 6.95], [8.261, 9.441, 5.218], [9.032, 10.473, 12.703], [1.726, 1.472, 6.884], [3.521, 4.518, 17.971], [0.166, 8.073, 11.529], [8.939, 3.014, 5.865], [4.393, 4.19, 6.892], [9.164, 0.213, 7.342], [5.529, 4.785, 5.833], [4.424, 1.205, 10.06], [5.599, 0.946, 6.047], [9.341, 0.075, 5.724], [10.002, 9.142, 12.567], [7.541, 5.536, 7.403], [2.897, 3.779, 6.286], [1.322, 3.402, 17.893], [0.413, 10.182, 5.462], [8.28, 0.438, 8.662], [1.674, 7.644, 11.856], [4.138, 5.215, 8.124], [7.196, 8.347, 5.851], [1.592, 5.323, 10.574], [7.253, 7.735, 11.435], [0.894, 0.666, 9.701], [10.298, 1.598, 10.447], [1.393, 9.671, 9.322], [5.598, 4.91, 13.292], [1.435, 9.415, 7.702], [3.192, 10.084, 5.814], [8.231, 4.339, 5.161], [9.832, 1.095, 11.89], [5.116, 2.912, 7.588], [6.744, 0.899, 8.377], [8.418, 6.538, 9.524], [7.1, 5.345, 5.843], [7.702, 2.66, 6.888], [7.386, 6.855, 8.347], [2.875, 9.545, 9.959], [7.171, 6.848, 5.163], [1.732, 3.783, 10.09], [4.688, 6.046, 9.389], [4.242, 2.221, 11.29], [9.584, 2.095, 16.308], [4.342, 10.164, 9.642], [8.231, 6.474, 11.127], [7.052, 9.261, 10.883], [1.708, 10.411, 6.446], [7.702, 8.119, 7.38], [9.097, 1.572, 5.073], [4.346, 5.809, 13.854], [3.324, 5.822, 12.583], [4.488, 10.1, 8.043], [6.295, 1.896, 7.185], [0.31, 8.659, 10.015], [3.137, 3.287, 10.728], [5.653, 8.899, 5.868], [4.717, 10.113, 6.434], [10.487, 3.394, 6.376], [5.697, 2.939, 11.618], [2.548, 6.413, 11.299], [3.541, 6.907, 10.113], [4.457, 5.888, 23.773], [9.859, 9.785, 16.398], [4.885, 5.932, 18.569], [5.896, 9.391, 22.246], [10.086, 2.308, 18.248], [3.798, 2.656, 16.36], [8.881, 7.613, 18.009], [7.434, 0.694, 19.691], [2.268, 7.675, 19.644], [0.921, 9.383, 20.125], [3.501, 2.417, 19.648], [0.91, 5.769, 19.898], [2.015, 5.89, 23.722], [0.645, 2.39, 22.241], [9.708, 9.39, 23.773], [4.781, 0.641, 21.955], [8.644, 9.385, 19.902], [4.86, 2.293, 18.164], [0.891, 5.573, 16.665], [10.03, 7.64, 21.958], [4.854, 9.398, 18.511], [4.782, 7.639, 21.96], [6.038, 0.623, 18.213], [10.031, 4.141, 21.957], [10.09, 9.398, 18.493], [2.015, 2.391, 23.714], [6.166, 5.881, 20.115], [8.562, 4.139, 23.35], [5.899, 2.39, 22.251], [7.575, 4.127, 19.613], [9.708, 5.89, 23.773], [7.544, 7.636, 19.644], [3.444, 9.339, 19.932], [4.781, 4.139, 21.959], [2.057, 0.638, 21.759], [9.115, 4.235, 18.075], [0.646, 5.891, 22.247], [2.015, 9.394, 23.72], [3.309, 4.138, 23.347], [7.266, 2.393, 23.729], [7.309, 4.136, 21.766], [0.882, 7.794, 18.17], [2.299, 4.071, 19.654], [10.105, 6.017, 18.355], [7.309, 0.645, 21.766], [0.948, 2.433, 20.122], [7.308, 7.64, 21.765], [4.456, 9.389, 23.77], [3.309, 0.638, 23.345], [8.674, 2.371, 19.761], [5.896, 5.889, 22.249], [6.125, 9.376, 20.1], [3.31, 7.638, 23.348], [7.266, 9.393, 23.72], [3.64, 7.662, 17.957], [2.059, 4.142, 21.761], [0.779, 0.599, 18.278], [8.56, 7.639, 23.349], [9.71, 2.389, 23.77], [10.03, 0.639, 21.955], [6.123, 7.608, 18.139], [3.588, 5.147, 15.139], [4.457, 2.387, 23.773], [3.461, 5.975, 19.983], [7.102, 9.625, 16.062], [2.26, 0.651, 19.62], [7.266, 5.891, 23.722], [6.16, 2.42, 20.044], [8.66, 5.923, 19.883], [2.058, 7.64, 21.764], [0.646, 9.39, 22.245], [8.562, 0.64, 23.35], [3.167, 7.7, 15.678], [6.113, 4.192, 18.103], [8.828, 0.426, 14.21], [8.104, 5.788, 15.076], [9.71, 6.756, 11.721], [0.371, 8.642, 15.295], [8.264, 0.703, 16.049], [2.226, 4.159, 16.272], [10.202, 5.826, 14.74], [7.473, 3.937, 15.667], [8.671, 0.551, 18.025], [3.841, 2.001, 14.465], [7.466, 7.707, 15.6], [1.354, 7.258, 14.304], [1.485, 3.335, 14.893], [6.85, 2.037, 15.998], [3.738, 1.413, 12.585], [4.887, 7.267, 14.383], [3.606, 0.47, 18.031]]}, "run_times": ["melt and quench of 2 cells with the learned potential PET-MAD, 64 runs (163 atoms): 2,090 to 4,747 s each on 4 vCPUs (AMD EPYC, Intel Xeon).", "r²SCAN relaxation, 121 runs (163 atoms): 178 to 1,068 s each on 16 vCPUs (AMD EPYC, Intel Xeon).", "HSE06 single point, 3 runs (163 atoms): 569 to 988 s each on 16 vCPUs (AMD EPYC, Intel Xeon)."]}